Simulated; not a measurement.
{"formula": "Rb2AuAs", "space_group": "Cmcm", "property": "Bader charges", "method": {"name": "r²SCAN+rVV10, with Bader's analysis of the density", "program": "our DFT code", "known_error": "In our tests on over 100 crystals, our DFT code's and VASP's mean charges of an element differed by 0.01 e in the median, and by about 0.3 e at most, in perchlorates, where our DFT code's match a calculation with all the electrons."}, "notes": ["A Bader charge is not an oxidation state: in a salt it's usually smaller, and in an alloy it also counts how the atoms share the space.", "Our own script averages the atoms' charges, and gives any maximum of the density on a bond between two like atoms of a non-metal or metalloid to those atoms.", "The values leave out spin–orbit coupling.", "The remaining notes are on the crystal's structure and ground state.", "The gap in r²SCAN+rVV10 is typically 20 to 30% too narrow, by our tests."], "structure": {"cell": {"a": 10.345, "b": 7.727, "c": 6.365}, "sites": [["Rb", "8g", 0.1708, 0.348, 0.25], ["Au", "4a", 0, 0, 0], ["As", "4c", 0, 0.7504, 0.25]], "relaxed_in": "r²SCAN+rVV10", "starting_structure": "a calculated one, made by putting other elements into a structure from the Materials Project or the Crystallography Open Database and relaxing it with the learned potential PET-OMat"}, "values": {"mean_charges_e": {"Rb": 0.74, "Au": -0.55, "As": -0.92}, "mean_basin_volumes_Å3": {"Rb": 28.8, "Au": 32.7, "As": 36.8}}, "ground_state": {"method": "r²SCAN+rVV10", "program": "our DFT code", "energy_above_hull_meV_per_atom": 0, "magnetic_order": "none"}, "run_times": {"this_property": ["Our DFT code, r²SCAN+rVV10 single point with Bader charges (8 atoms, 144 k-points): 21 s on 4 vCPUs (Intel Xeon)."]}}